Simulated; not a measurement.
{"title": "PF₃ breaking its P–F bond, on bare AlN(10-10)", "sort": "an etchant's dissociation", "process": "chemical etching, by neutral molecules or atoms in a vacuum, with no ions, light or solvent", "equation": "the surface + PF₃(g) → F (on 1 Al) + PF₂ (on 1 Al and 1 N)", "notation": "A star marks an atom that is bound to the rest of the solid, a dot a dangling bond, and (g) one molecule or atom in the gas.", "surface": "bare AlN(10-10).", "molecules": ["PF₃, phosphorus trifluoride"], "series": [{"series": "A molecule breaks one of its bonds on a bare surface (the surface: bare AlN(10-10))", "what_changes": "the etchant", "here": "PF₃"}, {"series": "A molecule breaks one of its bonds on a bare surface (the etchant: PF₃)", "what_changes": "the surface and its site", "here": "bare AlN(10-10)"}], "method": {"slab": "The slab was cut from the bulk crystal, with 4 bilayers and a bare, relaxed back. The lowest 2 are held. For this record DFT relaxed all but the 48 held atoms of the slab's 96 (Al₄₈N₄₈), in a periodic cell of 10.56 by 9.95 Å at 118° (0.93 nm²) that is 27.5 Å high. The cell's sides and the held atoms' places were set beforehand, with our DFT code, another plane-wave PAW code.", "dft": "Plane-wave PAW DFT in VASP 6.6.1, with a cutoff of 500 eV, the Γ point alone, Gaussian smearing of 0.01 eV and a dipole correction. Each gas is one molecule in a box, at the same cutoff. The PAW datasets are VASP's Al, F_GW_new, N_GW_new and P_h, whose projectors are applied in real space on slabs. Structures were converged on r²SCAN+rVV10's own forces, to 0.03 eV/Å unless a doubt says otherwise, by our optimiser, in which a learned potential only chooses the next point. Each energy is then a single point from a fresh start, with its total moment held at a whole number. Where a closed shell on a slab had orbitals that polarise easily, or a narrow gap, a start with opposed moments was tried too, and a triplet if that won, if the gap was narrow or, in r²SCAN+rVV10, if one atom had filled and empty levels close together. A molecule with a small gap was tried at other total moments. Other methods began from r²SCAN+rVV10's moments, and on a slab kept an open shell's total. The lowest state is given, and that search can miss a lower one. The values in HSE06-D3(BJ), rev-vdW-DF2 and RPBE are such single points on r²SCAN+rVV10's structures, and not those methods' own minima or saddles. RPBE has no dispersion term, so can put a state that dispersion binds, as it does a large adsorbed molecule, far too high. Short launches in RPBE start each run, seed its spins, and print the charges of r²SCAN+rVV10's orbitals, which they then hold still. Their energies and forces, of which VASP can warn, aren't used. HSE06's exact exchange is on VASP's coarser grid (PRECFOCK = Fast), which by an estimate puts about 1% of such cases off by 0.02 to 0.05 eV, or over 10% of a small value.", "search": "Paths were searched with the potential PET-MAD (PET-MAD-S 1.6, learned from r²SCAN without spin), with D3(BJ) added. From 3 choices of reacting atoms it relaxed 105 poses with the bonds half made, tried to climb from 13 of them to saddles, and drove the bonds from 10 other starts, and found 10 paths, repeats included. One of the lowest paths was then tried in DFT. A lower path, or another reaction altogether, may exist. Any barrier between the gas and the path's start wasn't searched for in DFT. Beside those counts, a second search from 31 new starts, with another learned potential, offered DFT no further path. The lowest product was sought from poses of the whole gas, and then by 200 relaxations in another learned potential, with the fragments set down at random sites or as in like cases' products. DFT relaxed 2 of the forms that those searches gave. The times that are listed leave out those searches' runs on the potentials.", "zero_point_terms": "They are harmonic, from the vibrations of 10 atoms at and around the reacting bonds, with all the others held. DFT's are from central differences of 0.03 Å, which soften the turning of an X–H, so that a free H₂'s or HF's reads up to about 200i cm⁻¹. "}, "known_errors": ["This sort of step hasn't been checked against measurements. Where 17 saddles from the same search were set against experiments, mostly for small molecules on silicon and metals, r²SCAN+rVV10's energy from the gas was off by 0.38 eV on average (70% of their mean size), and too low in 16. These checks, and any counts of repeated searches, are from calculations in our DFT code, another code. The quickest 26 of 28 steps that were searched afresh in both codes had the same sort of outcome, though in one a search found only a part of the path. Their r²SCAN+rVV10 barriers and other energies differed by a mean 0.018 eV (under 2%), and by at most 0.05 eV but for two reaction energies (0.13 and 0.28 eV), whose searches probably found different products. The other 2 weren't compared.", "In a random 44 steps with a whole barrier, a harder search from another seed moved that by a mean 0.04 eV (3%), and lowered no highest saddle by over 0.05 eV, but in two it found only a barrier 0.3 or 0.5 eV (5 or 48%) higher. Of eight with a partial or stray path, it lowered one by 1.05 eV (75% of those barriers' mean). Of 11 with no barrier, it gave a saddle in one. ", "Energies are electronic ones, extrapolated to no smearing, with no zero-point, thermal or entropy terms and no spin–orbit coupling. They hold for this slab and coverage, and the slab's size wasn't varied for this case."], "reacting_bonds": {"mechanism_searched": "One P–F bond parts. The halves were drawn towards open atoms of the surface, but are free to end anywhere, or to part further.", "site_and_mechanism": "with F drawn to Al and P to N", "bonds_to_break": ["F98–P97"], "pairs_that_the_search_drew_together": ["Al85–F98", "N91–P97"]}, "outcome": "No barrier was found along this path. DFT followed it downhill to the reacted state. It starts 0.24 eV below the reactants apart, with the gas's nearest atom 3.4 Å from one of the surface's. The gas can also stay whole, as the adsorbed complex, and the barrier from that is unknown. DFT also met a lower product, in which another of the gas's bonds is stretched by over a fifth, for a reaction energy of -3.98 eV in r²SCAN+rVV10.", "values": [{"quantity": "barrier from the path's start to its end", "definition": "No saddle was found, in r²SCAN+rVV10. The other methods didn't test that.", "eV": {"r²SCAN+rVV10": 0.0}}, {"quantity": "adsorption energy", "definition": "The energy of the adsorbed complex less that of the reactants apart. It's negative where the gas binds, before it reacts. Only places near the reacting sites were searched.", "eV": {"r²SCAN+rVV10": -1.01, "HSE06-D3(BJ)": -0.98, "rev-vdW-DF2": -0.93, "RPBE": -0.26}, "agreement": "The slab's 3 methods with dispersion agree on the sign, and span 0.08 eV, or 8% of r²SCAN+rVV10's value. RPBE, without dispersion, has the same sign as r²SCAN+rVV10.", "zero_point_term_to_add_eV": {"r²SCAN+rVV10": 0.02}}, {"quantity": "reaction energy", "definition": "The energy of the path's end less that of the reactants apart. It's negative where the step releases energy. The product is the minimum in which this path ends, and may not be the lowest.", "eV": {"r²SCAN+rVV10": -3.6, "HSE06-D3(BJ)": -3.65, "rev-vdW-DF2": -3.26, "RPBE": -2.58}, "agreement": "The slab's 3 methods with dispersion agree on the sign, and span 0.39 eV, or 11% of r²SCAN+rVV10's value. RPBE, without dispersion, has the same sign as r²SCAN+rVV10.", "zero_point_term_to_add_eV": {"r²SCAN+rVV10": 0.05}}], "notes": ["A separate search over sites and conformers found no product of this equation alone that lies more than 0.05 eV below this path's."], "states": {"about": "All of these are r²SCAN+rVV10's, unless a key names another method. An atom's number is its place in the cell, and a bonded neighbour is any atom within about 1.3 times the sum of the covalent radii, which at a saddle can be a mere contact. Energies count from the surface before the step, with any arriving gas far away. A slab's gap and edges are those of the whole thin slab at its k-points, surface states and underside included, so they aren't the material's own. Where a molecule has no bound empty level, its LUMO is a state of its box. The dipole is the whole cell's, and is positive where its positive end is on top. Bader's charges are from VASP's smooth valence density, in basins that critic2 found, and in tests lay up to 0.23 e from those of our DFT code (about 6% of Si's, and 10% of H's). ", "in_order": [{"state": "the surface before the step", "is": "a minimum", "bonded_neighbours_Å": {"Al85": "N91 1.76, N79 1.83, N81 1.83", "N91": "Al85 1.76, Al76 1.82, Al74 1.83"}, "bader_charges_e": {"Al85": 2.33, "N91": -2.32}, "gap_eV": {"r²SCAN+rVV10": 3.12, "HSE06-D3(BJ)": 3.89}, "band_edges_from_the_vacuum_eV": {"r²SCAN+rVV10": {"highest_filled": -5.84, "lowest_empty": -2.73}, "HSE06-D3(BJ)": {"highest_filled": -6.34, "lowest_empty": -2.45}}, "dipole_e_Å": -0.01}, {"state": "the arriving gas", "is": "a molecule of PF₃", "lengths_Å": {"F98–P97": 1.57}, "bonded_neighbours_Å": {"P97": "F98 1.57, F99 1.57, F100 1.57", "F98": "P97 1.57"}, "bader_charges_e": {"P97": 2.4, "F98": -0.8}, "homo_lumo_gap_eV": {"r²SCAN+rVV10": 7.1, "HSE06-D3(BJ)": 8.04}}, {"state": "the adsorbed complex", "is": "a minimum off the path, the lowest that was found with the gas whole, which may lie at another site", "energy_eV": -1.01, "lengths_Å": {"F98–P97": 1.77, "F98–Al85": 1.87, "P97–N92": 2.37}, "bonded_neighbours_Å": {"Al85": "N91 1.78, N79 1.87, N81 1.87, F98 1.87", "N92": "Al86 1.80, Al75 1.88, Al73 1.88", "P97": "F99 1.57, F100 1.60, F98 1.77", "F98": "P97 1.77, Al85 1.87"}, "bader_charges_e": {"Al85": 2.42, "N92": -2.22, "P97": 2.25, "F98": -0.86, "sum over the atoms from the gas": -0.21}, "gap_eV": {"r²SCAN+rVV10": 2.92, "HSE06-D3(BJ)": 3.69}, "dipole_e_Å": -0.16}, {"state": "the path's start", "is": "no minimum, but the point from which DFT's free relaxation began, as the potential's search placed it", "energy_eV": -0.24, "lengths_Å": {"F98–P97": 1.58, "Al85–F98": 3.37, "N91–P97": 3.76}}, {"state": "the path's end", "is": "a minimum", "energy_eV": -3.6, "lengths_Å": {"F98–P97": 3.29, "Al85–F98": 1.66, "N91–P97": 1.64}, "bonded_neighbours_Å": {"Al85": "F98 1.66, N81 1.87, N79 1.87, N91 1.98", "N91": "P97 1.64, Al76 1.97, Al74 1.97, Al85 1.98", "P97": "F100 1.56, F99 1.56, N91 1.64, Al86 2.54", "F98": "Al85 1.66"}, "bader_charges_e": {"Al85": 2.44, "N91": -2.27, "P97": 2.2, "F98": -0.86, "sum over the atoms from the gas": -0.27}, "gap_eV": {"r²SCAN+rVV10": 2.82, "HSE06-D3(BJ)": 3.59}, "dipole_e_Å": -0.34, "other_bonds_since_the_reactants": "Al86–P97 formed"}]}, "structures": {"about": "Positions in Å of the reacting groups and the atoms that hold them, with the vacuum along +z. The minima and saddles are r²SCAN+rVV10's. The slab is periodic in its plane, so two bonded atoms may be printed a cell apart.", "the path's start": "Al74 -4.67 8.76 14.10; Al76 -1.94 10.22 14.09; N79 -3.23 6.05 14.02; N81 -0.49 7.51 14.02; Al85 -2.21 7.43 14.66; Al86 -4.55 11.82 14.64; N91 -3.03 8.98 14.87; P97 -2.84 8.89 18.63; F98 -2.67 7.45 18.01; F99 -1.31 9.15 18.91; F100 -3.24 8.42 20.08", "the path's end": "Al74 -4.75 8.73 13.98; Al76 -1.87 10.27 13.98; N79 -3.21 6.09 14.04; N81 -0.54 7.52 14.04; Al85 -2.13 7.28 14.99; Al86 -4.52 11.76 14.81; N91 -3.06 9.03 14.96; P97 -3.53 9.92 16.26; F98 -1.99 7.04 16.63; F99 -2.28 10.12 17.18; F100 -4.36 9.00 17.19"}, "run_times": ["search for the step's paths with the learned potential PET-MAD and D3(BJ) (100 atoms): 720 s on 16 vCPUs (Intel Xeon).", "starts for a second search with the learned potential PET-MAD and D3(BJ) (100 atoms): 281 s on 8 vCPUs (AMD EPYC).", "searches for saddles and their ends with a learned potential, and not DFT (100 atoms): 34 s on one shared H100.", "r²SCAN+rVV10 relaxation in VASP, with the learned potential PET-MAD choosing the steps, 6 runs (96 to 100 atoms): 141 to 477 s each on 32 vCPUs (AMD EPYC, Intel Xeon).", "r²SCAN+rVV10 single point in VASP, after a rough start in RPBE, 8 runs (96 to 100 atoms): 155 to 214 s each on 32 vCPUs (AMD EPYC, Intel Xeon).", "r²SCAN+rVV10 relaxation of a molecule in VASP, with the learned potential PET-MAD choosing the steps (4 atoms): 199 s on 8 vCPUs (Intel Xeon).", "r²SCAN+rVV10 single point of a molecule in VASP, after a rough start in RPBE (4 atoms): 167 s on 8 vCPUs (AMD EPYC).", "r²SCAN+rVV10 search for saddles and their ends in VASP, with the learned potential PET-MAD choosing the steps (100 atoms): 1,312 s on 32 vCPUs (AMD EPYC).", "rev-vdW-DF2 single point of a molecule in VASP, after a rough start in RPBE (4 atoms): 34 s on 8 vCPUs (AMD EPYC).", "RPBE single point of a molecule in VASP, after a rough start in RPBE (4 atoms): 20 s on 8 vCPUs (AMD EPYC).", "HSE06-D3(BJ) single point of a molecule in VASP, after a rough start in RPBE (4 atoms): 28 s on 8 vCPUs (AMD EPYC).", "rev-vdW-DF2 single point in VASP, after a rough start in RPBE, 3 runs (96 to 100 atoms): 111 to 120 s each on 16 vCPUs (AMD EPYC).", "RPBE single point in VASP, after a rough start in RPBE, 3 runs (96 to 100 atoms): 99 to 104 s each on 16 vCPUs (AMD EPYC, Intel Xeon).", "HSE06-D3(BJ) single point in VASP, after a rough start in RPBE, 3 runs (96 to 100 atoms): 262 to 619 s each on 32 vCPUs (AMD EPYC).", "r²SCAN+rVV10 force constants by finite differences in VASP, 3 runs (96 to 100 atoms): 2,042 to 3,686 s each on 32 vCPUs (AMD EPYC, Intel Xeon).", "r²SCAN+rVV10 force constants by finite differences in VASP (4 atoms): 601 s on 8 vCPUs (AMD EPYC)."]}